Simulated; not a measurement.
{"series": "Loss of Me from ScMeZ2 as a radical, in the gas", "what_changes": "the ligand Z, which stays", "about": "These values are gathered from the members' own records, and the series may have further members that aren't given here. A pair of members is compared in the methods that have both. The methods disagree on it if two put it in opposite orders, each by more than any stated margin, and it's otherwise too close to tell if one is within that margin. Signs are counted likewise. A percentage is null where the mean size is within the margin. Agreement between methods doesn't show that they're right.", "quantities": [{"quantity": "the reaction's enthalpy at 298 K, in kJ/mol", "methods_and_checks": ["Single points, in Gaussian bases, on PBE0-D3(BJ) structures, with shared vibrational and spin–orbit terms. CCSD(T) is in a triple-zeta basis, with MP2's correction to quadruple zeta. A member may never have been made. The check that follows covers only the members that are marked as within it. On 30 measured transition metals' bond enthalpies (nearly all to F, Cl or methyl, and none of them to Zr or Hf), ωB97M-V is off by a mean of 18 kJ/mol (4.8%), and passes the marks that were set beforehand."], "members": [{"member": "ScCp2Me (Z = Cp)", "ωB97M-V": 256.7, "PBE0-D3(BJ)": 246.9, "r²SCAN-D4": 241.6, "ωB97M(2)": 267.8, "CCSD(T)": 268.7}, {"member": "ScMe3 (Z = Me)", "ωB97M-V": 286.1, "PBE0-D3(BJ)": 272.9, "r²SCAN-D4": 261.5, "ωB97M(2)": 281.5, "CCSD(T)": 293.5}], "agreement": {"margin": 4.0, "all methods": {"on_each_member's_sign": {"agree": 2, "disagree": 0}, "on_each_pair's_order": {"agree": 1, "disagree": 0}}, "PBE0-D3(BJ) against ωB97M-V": {"on_each_member's_sign": {"agree": 2, "disagree": 0}, "on_each_pair's_order": {"agree": 1, "disagree": 0}, "mean_difference": -11.5, "mean_absolute_difference_as_percent_of_the_mean_size": 4.2, "mean_absolute_difference_in_changes_between_members_as_percent_of_their_mean_size": 11.6}, "r²SCAN-D4 against ωB97M-V": {"on_each_member's_sign": {"agree": 2, "disagree": 0}, "on_each_pair's_order": {"agree": 1, "disagree": 0}, "mean_difference": -19.9, "mean_absolute_difference_as_percent_of_the_mean_size": 7.3, "mean_absolute_difference_in_changes_between_members_as_percent_of_their_mean_size": 32.3}, "ωB97M(2) against ωB97M-V": {"on_each_member's_sign": {"agree": 2, "disagree": 0}, "on_each_pair's_order": {"agree": 1, "disagree": 0}, "mean_difference": 3.25, "mean_absolute_difference_as_percent_of_the_mean_size": 2.9, "mean_absolute_difference_in_changes_between_members_as_percent_of_their_mean_size": 53.4}, "CCSD(T) against ωB97M-V": {"on_each_member's_sign": {"agree": 2, "disagree": 0}, "on_each_pair's_order": {"agree": 1, "disagree": 0}, "mean_difference": 9.7, "mean_absolute_difference_as_percent_of_the_mean_size": 3.6, "mean_absolute_difference_in_changes_between_members_as_percent_of_their_mean_size": 15.6}}}, {"quantity": "the length of the bond that breaks, in Å", "methods_and_checks": ["Relaxed in PBE0-D3(BJ), in the DFT code. On 33 measured gas-phase bond lengths, PBE0-D3(BJ) is off by a mean of 0.009 Å (0.5%), and passes the marks that were set beforehand."], "members": [{"member": "ScCp2Me (Z = Cp)", "PBE0-D3(BJ)": 2.224}, {"member": "ScMe3 (Z = Me)", "PBE0-D3(BJ)": 2.185}]}]}